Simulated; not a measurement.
{"formula": "Ti2MnRh9", "space_group": "P4/mmm", "property": "altermagnetism and spin splitting", "method": {"name": "r²SCAN", "program": "dft", "known_error": "Its classing of a given order agreed with a second analysis for all 137 antiferromagnets in our tests, so it is as sure as the calculated order and structure."}, "notes": ["These values belong to the calculated collinear order, which may well not be the real one, and another order would have others.", "In the calculated order, spins are opposed in half of the Mn–Mn pairs at 3.81 Å and in all at 5.39 Å. The real crystal's pattern can be another.", "The remaining notes are on the crystal's structure and ground state.", "r²SCAN can give a metal moments that are too large, or that the real one lacks, and can choose the wrong order."], "caution": "The crystal's structure or ground state is in some doubt; see the notes after the results.", "values": {"is_altermagnet": false, "largest_spin_moment_within_a_sphere_μB": 3.75}, "structure": {"cell": {"a": 3.814, "c": 11.443}, "sites": [["Ti", "2g", 0, 0, 0.3326], ["Mn", "1a", 0, 0, 0], ["Rh", "1c", 0.5, 0.5, 0], ["Rh", "2e", 0, 0.5, 0.5], ["Rh", "2h", 0.5, 0.5, 0.3334], ["Rh", "4i", 0, 0.5, 0.1661]], "relaxed_in": "r²SCAN", "starting_structure": "a calculated one from the Alexandria database"}, "ground_state": {"method": "r²SCAN", "program": "dft", "energy_above_hull_meV_per_atom": 0, "magnetic_order": "antiferromagnetic", "kind_of_order_is_decided_in_this_method": false}, "notes_on_the_results": {"notes": ["It isn't an altermagnet, since a translation takes one spin's atoms to the other's, which makes the two spins' bands the same at every k-point. None of the orders that were searched is one.", "The remaining notes are on the crystal's structure and ground state.", "The magnetic order is undecided, since the lowest states are too close to rank with confidence."]}}